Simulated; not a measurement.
{"formula": "NiCoP2S6", "space_group": "C2", "property": "magnetic ground state among collinear orders", "method": {"name": "r²SCAN+rVV10", "program": "dft", "known_error": "On insulators without a U in our tests, it told rightly whether a magnet has a net moment or is an antiferromagnet in 124 of 135, missed measured ordered moments by 0.4 μB on average, and gave an order to 9 of 22 that really have none. Its competing phases and elements may have used any of our builds. Put on one zero, their energies agreed within 0.13 meV per atom in nine of ten, but about one magnetic run in fifty ended in another state."}, "notes": ["The moments are spins alone, and a site's is that within a sphere whose radius is about 0.4 of its atom's shortest bond.", "A label such as S2 counts that element's sites, in the structure's order.", "Without a U, the gap in r²SCAN+rVV10 of a compound with moments on an open d shell can be several times too narrow."], "caution": "Some of these results are doubtful; see the notes after them.", "structure": {"cell": {"a": 5.844, "b": 10.13, "c": 6.621, "beta": 107.02}, "sites": [["Ni", "2a", 0, 0, 0], ["Co", "2a", 0, 0.3334, 0], ["P", "4c", 0.0579, 0.6665, 0.1712], ["S", "4c", 0.2405, 0.164, 0.2414], ["S", "4c", 0.2544, 0.4977, 0.241], ["S", "4c", 0.253, 0.3378, 0.7584]], "relaxed_in": "r²SCAN+rVV10", "starting_structure": "a calculated one from the Alexandria database"}, "values": {"magnetic_order": "antiferromagnetic", "kind_of_order_is_decided_in_this_method": true, "net_moment_μB_per_formula_unit": 0.0, "site_moments_μB": {"Ni": [1.39, -1.39], "Co": [2.44, -2.44], "S2": [0.07, -0.07], "S3": [0.07, -0.07]}, "list_of_orders": [{"order": "the ground state's order (spins opposed in 1/3 of the Co–Ni pairs at 3.38 Å and none at 6.63 Å)", "energy_meV_per_magnetic_atom": -48}, {"order": "spins opposed in 1/3 of the Co–Ni pairs at 3.38 Å and all at 6.63 Å", "energy_meV_per_magnetic_atom": -47}, {"order": "spins opposed in all of the Co–Ni pairs at 3.38 Å and none at 6.63 Å", "energy_meV_per_magnetic_atom": -45}, {"order": "Co opposed to Ni (spins opposed in all of the Co–Ni pairs at 3.38 Å and all at 6.63 Å)", "energy_meV_per_magnetic_atom": -45}, {"order": "parallel spins", "energy_meV_per_magnetic_atom": 0}]}, "ground_state": {"method": "r²SCAN+rVV10", "program": "dft", "energy_above_hull_meV_per_atom": 26}, "notes_on_the_results": {"notes": ["By their coarse meshes of k-points, the list's energies can be several meV off.", "Spins are opposed in 1/3 of the Co–Ni pairs at 3.38 Å. The spins form (010) layers 1.7 to 3.4 Å apart, two up and two down.", "This is the lowest state found from 32 collinear starts. The list's distances and energies, per Ni or Co atom, are from rougher runs with fewer k-points, on one structure close to the final one. With the two compared states relaxed and with the full k-points, this state lies 49 meV per Ni or Co atom below parallel spins. The list leaves out further states, from −5.8 up."]}}